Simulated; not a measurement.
{"formula": "Li2PbPaBr8", "space_group": "P-1", "property": "effective masses", "method": {"name": "r²SCAN+rVV10 without spin–orbit coupling or phonons, as the bare bands' conductivity masses, averaged over each edge's carriers at 300 K", "program": "The DFT code and BoltzTraP2 26.3.1"}, "notes": ["A carrier's mass is the harmonic mean over directions.", "The distance to the next band is the least at one k-point, among the states within 0.1 eV of the edge.", "A density-of-states mass is that of one band with both spins which would hold as many carriers.", "The moments are held in their order, which a real crystal may have lost at 300 K. Another order, even of nearly the same energy, can halve or double a heavy mass.", "Values are capped at 50 mₑ. A heavier mass is only rough, and the interpolation's noise can make it far too light.", "In reality an actinide's 5f bands are much changed by spin–orbit coupling and by correlation, which are left out, so the figures for any edge that is made of them are only a rough guide.", "Coordinates of k are in the reciprocal axes of the conventional cell.", "The remaining notes are on the crystal's structure and ground state.", "Few compounds of Pa have been made, so a missing competing phase is likelier than usual.", "A partly filled 5f shell has several states in r²SCAN, and a calculation can end in one that is up to 0.1 eV per atom above the lowest, with another gap and another ranking of the magnetic orders.", "r²SCAN puts the filled 5f levels of protactinium too high and the empty ones too low, so the real gap may be much wider than r²SCAN's, as it was by 1.5 to 2 eV in our tests of three dioxides.", "With spin–orbit coupling a gap in r²SCAN+rVV10 is usually too narrow, so it needn't be nearer the real one than the gap without.", "r²SCAN+rVV10 can choose the wrong magnetic order, or give one to a crystal that really has none."], "caution": "Some of these results are doubtful; see the notes after them.", "values": {"electron_mass_mₑ": 30, "electron_masses_by_direction_mₑ": {"at 9° from [01−1]": 15, "at 14° from a": 47, "at 24° from b": "over 50"}, "electron_density_of_states_mass_mₑ": 10, "effective_density_of_conduction_states_at_300_K_per_cm3": 8e+20, "conduction_bottom_at": "zone-boundary point k = (0.5, 0, −0.5)", "distance_to_the_next_conduction_band_of_its_spin_eV": 0.02, "distance_to_the_conduction_bottom_of_the_other_spin_eV": 0.34, "hole_mass_mₑ": "over 50", "hole_masses_by_direction_mₑ": {"at 15° from b": "over 50", "at 25° from the normal to the bc plane": "over 50", "at 18° from [1−11]": "over 50"}, "hole_density_of_states_mass_mₑ": 19, "effective_density_of_valence_states_at_300_K_per_cm3": 2.1e+21, "valence_top_at": "zone-boundary point k = (0, 0, 0.5)", "distance_to_the_next_valence_band_of_its_spin_eV": 1.65, "distance_to_the_valence_top_of_the_other_spin_eV": 1.63}, "structure": {"cell": {"a": 6.79, "b": 6.917, "c": 8.763, "alpha": 71.98, "beta": 89.99, "gamma": 78.55}, "sites": [["Li", "2i", 0.4607, 0.3515, 0.1748], ["Pb", "1a", 0, 0, 0], ["Pa", "1b", 0, 0, 0.5], ["Br", "2i", 0.1236, 0.2375, 0.6741], ["Br", "2i", 0.0976, 0.2683, 0.2013], ["Br", "2i", 0.3823, 0.7514, 0.5428], ["Br", "2i", 0.4137, 0.738, 0.0666]], "relaxed_in": "r²SCAN+rVV10", "starting_structure": "a calculated one from the Alexandria database"}, "ground_state": {"method": "r²SCAN+rVV10", "program": "dft", "energy_above_hull_meV_per_atom": 44, "magnetic_order": "ferromagnetic", "kind_of_order_is_decided_in_this_method": false}, "notes_on_the_results": {"notes": ["Electrons, whose edge lies at the zone-boundary point k = (0.5, 0, −0.5): 15.1 mₑ at 9° from [01−1], 47.4 at 14° from a and 77 at 24° from b, with a harmonic mean of 30.0. Their density-of-states mass, that of one band with both spins which would hold as many carriers as all their valleys do, is 10.1 mₑ. At the edge's own wavevector, the next band of its spin lies 0.12 eV higher. Among the states within 0.1 eV of the edge, that vertical distance falls to about 0.02 eV. The other spin's edge lies about 0.34 eV higher.", "The valence band comes within 0.02 eV of its top at the zone-boundary point k = (0.5, 0, −0.5) too.", "Holes, whose edge lies at the zone-boundary point k = (0, 0, 0.5): 1500 mₑ at 15° from b, 2800 at 25° from the normal to the bc plane and 4200 at 18° from [1−11], with a harmonic mean of 2300. Their band comes within 0.02 eV of that edge at the zone-boundary point k = (0.5, 0, −0.5), where the gap counts as direct. Their density-of-states mass, that of one band with both spins which would hold as many carriers as all their valleys do, is 19.2 mₑ. At the edge's own wavevector, the next band of its spin lies 1.65 eV lower. Among the states within 0.1 eV of the edge, that vertical distance is no smaller. The other spin's edge lies about 1.63 eV lower.", "HSE06 puts the conduction bottom at Γ, so the electrons' masses may differ from these.", "HSE06 puts the valence top at Γ, so the holes' masses may differ from these.", "The gap of these bands, 1.20 eV, is well under HSE06's, 3.22, so their edges may be other states than the real ones, or have other shapes.", "The remaining notes are on the crystal's structure and ground state.", "The ground state's moments on protactinium are the spins alone, without the orbital moments that spin–orbit coupling brings. The real moments on protactinium, and their order, may be quite different, or they may vanish.", "The magnetic order is undecided, since the lowest states are too close to rank with confidence."], "on_the_method": {"known_error": "We have no test on magnets or on bands as narrow as its electrons' and holes', whose masses depend strongly on the functional, and whose real carriers often hop as small polarons."}}, "run_times": {"this_property": ["r²SCAN+rVV10 single point with band energies, 4 runs (12 atoms, 120 k-points, spin-polarised): from 36 s (bands at 74 k-points) to 57 s (bands at 320 k-points) on 16 vCPUs (Intel Xeon), summing to 3.2 min.", "BoltzTraP2, band interpolation and Boltzmann transport (12 atoms, 9 bands, 109 irreducible k-points): 4 s on 4 vCPUs (Intel Xeon).", "Together these used 52 vCPU-minutes."]}}